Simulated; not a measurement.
{"formula": "Y2Mg3Fe2", "space_group": "Cmmm", "property": "magnetocrystalline anisotropy and orbital moments", "method": {"name": "r²SCAN with spin–orbit coupling, in the projected form, by second variation, summed by tetrahedra", "program": "dft", "known_error": "On 20 ferromagnetic metals in our tests, given their measured structures and orders, it had the measured easy direction for 16 and the anisotropy constant within a factor of two for 10, but another order can reverse its sign. r²SCAN has no unique form for spins that can tilt. On 60 random magnets with small cells, in the DFT code but with smearing, older PAW data and coarser k-meshes, the spin–orbit part in its multicollinear form, which we trust less, differed from the projected form's by a median of 21%, and had the other sign for 6. In the projected form, second variation came within 10% of self-consistent runs for 56 of the 58 of those that had both."}, "notes": ["These values belong to the calculated collinear order, which may well not be the real one, and another order would have others.", "The anisotropy is for 0 K, and includes the dipolar energy. We haven't tested the orbital moments against measurements.", "The remaining notes are on the crystal's structure and ground state.", "r²SCAN puts the magnetic metals Cr, Fe and Co too low in energy beside many of their compounds, so one that has been made can seem unstable, most of all where that element is among its competing phases.", "r²SCAN can give a metal moments that are too large, or that the real one lacks, and can choose the wrong order."], "structure": {"cell": {"a": 4.016, "b": 21.41, "c": 3.674}, "sites": [["Y", "4i", 0, 0.1721, 0], ["Mg", "2a", 0, 0, 0], ["Mg", "4j", 0, 0.4212, 0.5], ["Fe", "4j", 0, 0.2806, 0.5]], "relaxed_in": "r²SCAN", "starting_structure": "a calculated one from the Open Quantum Materials Database"}, "values": {"anisotropy_constant_MJ_per_m3": 0.24, "anisotropy_energy_meV_per_magnetic_atom": 0.12, "easy_axis": "c", "hard_axis": "b", "direction_is_clear_of_the_k_point_error": true, "orbital_moments_μB": {"spins along c": {"Y": -0.007, "Fe": 0.052}, "spins along a": {"Y": -0.01, "Fe": 0.054}}}, "ground_state": {"method": "r²SCAN", "program": "dft", "energy_above_hull_meV_per_atom": 113, "magnetic_order": "antiferromagnetic"}, "notes_on_the_results": {"notes": ["In the calculated order, spins are parallel out to 8.83 Å, and opposed in all of the Fe–Fe pairs at 9.40 Å and in none at 9.59 Å. The real crystal's pattern can be another.", "Spin–orbit coupling is added to the collinear state by second variation. In r²SCAN the spin moments within atomic spheres are Y ±0.25, Fe ±2.59 μB.", "The easiest direction is c. Spins along a cost 0.118 meV per magnetic atom more, and along b, the hardest, 0.148. The barrier between the first two is K = 0.240 MJ/m³, to within about 0.005 from the k-points and how they are summed.", "In meV per magnetic atom, the energy along a less that along c is made of +0.158 from spin–orbit coupling in second variation with smearing, −0.003 from removing the smearing and −0.037 from the dipolar fields between the atoms (without a sample's shape). Half the change in each element's spin–orbit energy is Y −0.029, Mg +0.000, Fe +0.181. That splits what two elements cause together equally between them, and would add up to the first part if second order were exact.", "Orbital moments are means over a site's atoms, projected on orthogonalised (Löwdin) atomic orbitals, in second variation, and positive where parallel to the atom's spin.", "The dipolar part is summed over the spin density of the run without spin–orbit coupling. It leaves out each atom's field on itself, taking an atom to be all the points that lie nearest to it. With touching spheres as the atoms, it would be −0.038 meV per magnetic atom, in place of −0.037.", "In its projected form, r²SCAN sees the spin density only along the direction that is being tested, so a tilt of the spins away from that direction has no exchange field.", "The finest k-mesh has 1,296 points. The directions' energies are summed on it by tetrahedra, which have no smearing but converge more slowly with the k-mesh. The density, the spin and orbital moments and the elements' shares have a Gaussian smearing of 0.1 eV. The PAW data and the cutoff, of 561 eV, are the defaults of the DFT code."]}, "run_times": {"this_property": ["r²SCAN single point (14 atoms, 162 k-points, spin-polarised): 37 s on 8 vCPUs (Intel Xeon).", "NumPy and SciPy, dipolar sum over the spin density: 5 s on 8 vCPUs (Intel Xeon).", "r²SCAN single point with force-theorem magnetic anisotropy, continued from the converged state, 2 runs (14 atoms, 162 k-points, spin-polarised): 2.1 min and 6.9 min (1,296-point k-mesh for the non-self-consistent bands) on 8 vCPUs (Intel Xeon).", "Together these used 78 vCPU-minutes."]}}